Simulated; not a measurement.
{"formula": "C10H9BrO2", "space_group": "P-1", "property": "orbital make-up of the electronic states", "method": {"name": "r²SCAN+rVV10, with Löwdin's projections of the states", "program": "our DFT code", "known_error": "In our tests on 61 crystals, our DFT code and VASP agreed within 0.05 eV on a centre and 1 point on a share nine times in ten, but another choice of orbitals often changes a share by 10 to 60% of itself, and typically moves a centre by 0.1 eV, or by 0.3 for an early metal's d and 0.7 for a metal's p."}, "notes": ["Our DFT code projects the states on free atoms' orbitals, made orthogonal by Löwdin's method, and our own script averages over energy, so counts and shares are approximate.", "A shell's centre is the mean energy of the middle 80% of its filled states, over all its element's atoms, and its marks are the means around their 10% and 90% points. Its count includes its share of the bonds, so a formally empty shell has one too.", "What a shell has below the lowest energy that is counted, as in the 2s bands of N, O and F, is left out, so its count can be short.", "Energies are from the valence-band top, and states are counted down to −12 eV. A shell may have gaps between its marks, so its centre is a mean and needn't be a level. Weight in a distant band can pull a mark far out, and the centre too.", "The shares of the highest filled and the lowest empty state are means over any states that are degenerate with them. Those within 0.3 eV can differ, since a flatter band nearby can outweigh that state.", "The rest of the states lies in shells that aren't named, such as most elements' outer s, or in no orbital, as between the atoms.", "These states are calculated without spin–orbit coupling, which would split Br 4p.", "The remaining notes are on the crystal's structure and ground state.", "In a crystal of molecules, the gap in r²SCAN+rVV10 was typically 35 to 45% narrower than by G₀W₀ in our tests."], "structure": {"cell": {"a": 5.714, "b": 7.629, "c": 10.878, "alpha": 106.1, "beta": 104.34, "gamma": 93.67}, "sites": [["C", "2i", 0.0038, 0.265, 0.0436], ["C", "2i", 0.1737, 0.9316, 0.1871], ["C", "2i", 0.1872, 0.867, 0.0601], ["C", "2i", 0.2227, 0.3416, 0.0124], ["C", "2i", 0.2682, 0.1131, 0.4188], ["C", "2i", 0.2898, 0.7143, 0.582], ["C", "2i", 0.3401, 0.0659, 0.3005], ["C", "2i", 0.365, 0.6687, 0.4667], ["C", "2i", 0.4121, 0.244, 0.5315], ["C", "2i", 0.4347, 0.8437, 0.699], ["H", "2i", 0.0119, 0.8803, 0.2092], ["H", "2i", 0.0962, 0.0446, 0.419], ["H", "2i", 0.117, 0.648, 0.5831], ["H", "2i", 0.1677, 0.4135, 0.9381], ["H", "2i", 0.2239, 0.7988, 0.8084], ["H", "2i", 0.2527, 0.5663, 0.377], ["H", "2i", 0.3187, 0.2307, 0.9705], ["H", "2i", 0.3408, 0.9144, 0.0308], ["H", "2i", 0.3452, 0.4368, 0.1028], ["O", "2i", 0.012, 0.6831, 0.8399], ["O", "2i", 0.3659, 0.8863, 0.8111], ["Br", "2i", 0.3019, 0.3081, 0.6871]], "relaxed_in": "r²SCAN+rVV10", "starting_structure": "a measured one from the Crystallography Open Database"}, "values": {"filled_shells": {"C 2p": {"electrons_per_atom": 2.8, "centre_eV": -5.17, "lower_mark_eV": -9.5, "upper_mark_eV": -1.3}, "H 1s": {"electrons_per_atom": 0.6, "centre_eV": -5.92, "lower_mark_eV": -10.0, "upper_mark_eV": -3.7}, "O 2p": {"electrons_per_atom": 4.6, "centre_eV": -4.39, "lower_mark_eV": -8.8, "upper_mark_eV": -1.0}, "Br 4p": {"electrons_per_atom": 5.0, "centre_eV": -2.64, "lower_mark_eV": -5.8, "upper_mark_eV": -1.3}}, "shares_within_0.3_eV_of_the_valence_band_top_percent": {"C 2p": 65, "O 2p": 19, "Br 4p": 15, "the rest": 1}, "shares_within_0.3_eV_of_the_conduction_band_bottom_percent": {"C 2p": 80, "O 2p": 15, "H 1s": 2, "the rest": 3}, "shares_of_the_highest_filled_state_percent": {"C 2p": 69, "O 2p": 21, "Br 4p": 9, "the rest": 1}, "shares_of_the_lowest_empty_state_percent": {"C 2p": 82, "O 2p": 12, "H 1s": 3, "the rest": 3}}, "ground_state": {"method": "r²SCAN+rVV10", "program": "our DFT code", "energy_above_hull_meV_per_atom": 214, "magnetic_order": "none"}, "run_times": {"this_property": ["Our DFT code, r²SCAN+rVV10 single point with density of states (44 atoms, 60 k-points, 480-point k-mesh for the density of states): 85 s on 16 vCPUs (AMD EPYC)."]}}